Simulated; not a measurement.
{"formula": "Cs2KMoF6", "space_group": "Fm-3m", "property": "band gap", "method": {"name": "HSE06, without phonons or spin–orbit coupling", "program": "dft", "known_error": "In our one test on a magnet of a 4d or 5d metal HSE06's gap was about 2 eV wider than the measured one, and in 44 magnetic insulators of 3d metals it missed by 0.7 eV on average."}, "notes": ["The least direct gap is taken within one spin.", "Excitations within a partly filled d shell can absorb light far below this gap.", "An atomic sphere holds only a third to three quarters of a 4d or 5d ion's spin.", "The remaining notes are on the crystal's structure and ground state.", "The gap in r²SCAN+U may be too narrow, but a U on Mo or W can also open a gap in a crystal that is really a metal.", "r²SCAN+U can choose the wrong magnetic order, or give one to a crystal that really has none."], "caution": "The crystal's structure or ground state is in some doubt; see the notes after the results.", "structure": {"cell": {"a": 9.219}, "sites": [["Cs", "8c", 0.25, 0.25, 0.25], ["K", "4a", 0, 0, 0], ["Mo", "4b", 0.5, 0.5, 0.5], ["F", "24e", 0.2758, 0, 0]], "relaxed_in": "r²SCAN+U (U = 2.7 eV on Mo)", "starting_structure": "a calculated one from the Materials Project"}, "values": {"band_gap_eV": 4.4, "gap_type": "indirect", "valence_top_at": "W", "conduction_bottom_at": "Γ", "least_direct_gap_eV": 4.5, "least_direct_gap_at": "Γ", "sizes_of_the_largest_moments_within_atomic_spheres_μB": {"Mo": 1.74}}, "ground_state": {"method": "r²SCAN+U", "program": "dft", "energy_above_hull_meV_per_atom": 0, "band_gap_eV": 4.5, "magnetic_order": "ferromagnetic", "kind_of_order_is_decided_in_this_method": false}, "notes_on_the_results": {"notes": ["Both edges belong to the majority spin.", "The remaining notes are on the crystal's structure and ground state.", "The magnetic order is undecided, since the lowest states are too close to rank with confidence.", "The gap depends on the order: in r²SCAN+U and on the same k-points, another state, with opposed spins and no net moment, has a gap that is 0.09 eV wider."]}, "run_times": {"this_property": ["HSE06 single point with band energies (10 atoms, 3×3×3 k-mesh, bands at 4 k-points, spin-polarised): 11 s on 16 vCPUs (AMD EPYC).", "PBEsol+U single point (10 atoms, 16 k-points, spin-polarised): 5 s on 4 vCPUs (AMD EPYC).", "HSE06 single point (10 atoms, 3×3×3 k-mesh, spin-polarised): 18 s on 16 vCPUs (AMD EPYC).", "Together these used 8.1 vCPU-minutes."]}}